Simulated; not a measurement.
{"formula": "In2BiTe", "space_group": "Cmcm", "property": "optical response and colour of a metal", "method": {"name": "r²SCAN+rVV10", "program": "dft", "known_error": "In our tests on 21 metals, its reflectance near 633 nm missed the measured one by 4 percentage points in the median, but by 19 to 28 in copper, TiN and AuAl₂, and in an earlier test by 38 in VN."}, "notes": ["The spectrum is that of independent particles, without local fields or spin–orbit coupling. The free electrons' damping isn't calculated, but taken as 0.1 eV. The transitions between bands are smeared by 0.1 eV, and their lifetimes, which would smooth peaks and dips, are left out.", "A reflectance is a flat surface's at normal incidence, and the colour is that of its mirror reflection in daylight. They and ε are means over polarisations. The film is free-standing and has that mean ε, and the sunlight is AM1.5G. The sphere is far smaller than the wavelength, and a value for a range is a mean over photon energy. The dip is the lowest clear local minimum from 390 to 750 nm, and its place is only rough.", "The lowest plasmon is taken as the first energy at which ε₁ rises through zero with an ε₂ under 2, or under 5 if that zero is sharp. The strongest peak of energy loss can lie far higher. Over 8 eV ε₁ often grazes zero, so the plasmon can be many eV wide, and another zero could have counted. Its energy hasn't been tested against measurement."], "values": {"unscreened_plasma_energy_of_free_electrons_eV": 3.75, "least_unscreened_plasma_energy_over_polarisations_eV": 2.62, "polarisation_of_plasmon_and_onset": "along c", "lowest_plasmon_eV": 13.26, "interband_onset_eV": null, "reflectance_percent": {"450 nm": 53, "550 nm": 59, "633 nm": 56, "650 nm": 56}, "permittivity_at_633_nm": {"ε1": 3.6, "ε2": 27}, "dip_in_reflectance": {"wavelength_nm": 390, "reflectance_percent": 53}, "interband_ε2": {"0.5 eV": 29, "0.75 eV": 24, "1 eV": 19, "1.25 eV": 24, "1.5 eV": 22, "2 eV": 26, "3 eV": 16, "5 eV": 4.9}, "colour_CIELAB": {"L*": 81, "a*": -3, "b*": 3, "C*": 5}, "sunlight_absorbed_by_an_opaque_piece_percent": 44, "daylight_through_a_10_nm_film_percent": 18, "width_of_hyperbolic_range_eV": 0.0, "absorption_of_a_small_sphere_in_water_um2_per_um3": {"400 to 700 nm": 13, "700 to 1350 nm": 4.8}, "mean_interband_ε2_from_800_to_2500_nm": 23}, "structure": {"cell": {"a": 4.617, "b": 18.112, "c": 6.227}, "sites": [["In", "4c", 0, 0.0868, 0.25], ["In", "4c", 0, 0.3159, 0.25], ["Bi", "4c", 0, 0.6897, 0.25], ["Te", "4c", 0, 0.9275, 0.25]], "relaxed_in": "r²SCAN+rVV10", "starting_structure": "a calculated one from the Alexandria database"}, "ground_state": {"method": "r²SCAN+rVV10", "program": "dft", "energy_above_hull_meV_per_atom": 76, "magnetic_order": "none"}, "notes_on_the_results": {"notes": ["The free electrons' plasma energy is 3.75 eV (3.2 along a, 2.6 along b and 5.0 along c). The plasmon is given for light polarised along c, where the crystal conducts best. That polarisation's ε₁ first rises through zero at 0.93 eV, but with an ε₂ of 23 that is too damped to count as a plasmon. The lowest zero that is sharp, or has little loss, is the plasmon at 13.26 eV.", "Up to 8 eV, the mean ε₂ of the transitions between bands has a local peak of 27 at 1.9 eV. For light polarised along c, the ε₂ of the transitions between bands is already over 1 at 0.3 eV, the lowest energy that is looked at, so no onset is given. A clear window, in which it stays under 1 just above the plasmon, is looked for only where the plasmon lies under 5 eV.", "At 633 nm, by axis, ε is 3.6 + 20i along a, 8.0 + 28i along b and −0.74 + 33i along c. Depending on the polarisation, it reflects 51% along a, 55% along b and 62% along c, a contrast of 11 points.", "The absorption of a small sphere of it in water has no strong, clear peak between 0.5 and 5 eV, but rises to 109 μm² per μm³ by 5 eV. The sphere's plasmon needs ε₁ near −3.5 and a small ε₂.", "From 2.72 eV to 3.42 eV, ε₁ is negative for one polarisation and positive for another, and that is the widest of several such stretches. But to count as hyperbolic it has to be larger in size than ε₂ in both, and no such range is 0.05 eV wide. Within that stretch it comes nearest at 3.20 eV, where ε is 2.5 + 13i along a, −7.2 + 20i along b and −4.4 + 12i along c.", "The remaining notes are on the crystal's structure and ground state.", "The crystal's relaxation began in space group Pnma with 16 atoms in the primitive cell, and ended within 0.03 Å of the higher symmetry of space group Cmcm."]}, "run_times": {"this_property": ["r²SCAN+rVV10 single point with independent-particle optics (8 atoms, 240 k-points, 120-point k-mesh for the optics, 129 bands, k·p interpolation between the k-points): 94 s on 4 vCPUs (Intel Xeon)."]}}